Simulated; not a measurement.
{"formula": "UBi2", "space_group": "P4/nmm", "property": "a calculation that gave no result", "of": {"calculation": "a metal's optical spectrum", "settings": {"wavelength": 633, "thickness": 10, "windows": true}}, "method": {"name": "a metal's optical spectrum, for the crystal as relaxed in r²SCAN+rVV10", "program": "dft"}, "notes": ["The remaining notes are on the crystal's structure and ground state.", "A partly filled 5f shell has several states in r²SCAN, and a calculation can end in one that is up to 0.1 eV per atom above the lowest, with another gap and another ranking of the magnetic orders. In our tests, r²SCAN's volumes for metals with moments on uranium ran from 4% too small to 7% too large.", "DFT can miss strong correlation in the 5f bands of uranium, so the real states at the Fermi level may be quite different.", "r²SCAN+rVV10 can give a metal moments that are too large, or that the real one lacks, and can choose the wrong order."], "caution": "The crystal's structure or ground state is in some doubt; see the notes after the results.", "structure": {"origin_choice": 2, "cell": {"a": 4.475, "c": 9.093}, "sites": [["U", "2c", 0.25, 0.25, 0.2848], ["Bi", "2a", 0.75, 0.25, 0], ["Bi", "2c", 0.25, 0.25, 0.6431]], "relaxed_in": "r²SCAN+rVV10", "starting_structure": "a measured one from the Crystallography Open Database"}, "ground_state": {"method": "r²SCAN+rVV10", "program": "dft", "energy_above_hull_meV_per_atom": 0, "magnetic_order": "antiferromagnetic"}, "notes_on_the_results": {"notes": ["It was stopped before it finished.", "The remaining notes are on the crystal's structure and ground state.", "The ground state's moments on uranium are the spins alone, without the orbital moments that spin–orbit coupling brings. The real moments on uranium, and their order, may be quite different, and in many such metals they vanish.", "In its magnetic order, a distortion strains the crystal by up to 1.7% and shifts atoms by up to 0.02 Å, which is averaged out in the structure that is given."]}, "run_times": {"this_calculation": ["r²SCAN+rVV10 single point with independent-particle optics, unfinished (12 atoms, 252 k-points, 146 empty bands, spin-polarised): 5.0 h on 16 vCPUs (AMD EPYC)."]}}